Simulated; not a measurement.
{"formula": "C5H11KO8S", "space_group": "P2_1", "property": "effective masses", "method": {"name": "r²SCAN+rVV10 without spin–orbit coupling or phonons, as the bare bands' conductivity masses, averaged over each edge's carriers at 300 K", "program": "The DFT code and BoltzTraP2 26.3.1", "known_error": "We have no test on bands as narrow as its holes', whose masses depend strongly on the functional, and whose real carriers often hop as small polarons, while in our tests the electrons' masses of 12 semiconductors were 8% off HSE06's."}, "notes": ["A carrier's mass is the harmonic mean over directions.", "The distance to the next band is the least at one k-point, among the states within 0.1 eV of the edge.", "A density-of-states mass gives the effective density of states at 300 K, and can lie under the conductivity mass where a band isn't parabolic.", "The remaining notes are on the crystal's structure and ground state.", "The gap in r²SCAN+rVV10 is typically 20 to 30% too narrow, by our tests."], "structure": {"cell": {"a": 5.302, "b": 8.932, "c": 9.626, "beta": 103.32}, "sites": [["K", "2a", -0.0019, 0.0003, 0.4351], ["H", "2a", 0.0635, 0.2718, 0.076], ["H", "2a", 0.0378, 0.5468, 0.9057], ["H", "2a", 0.107, 0.2365, 0.7534], ["H", "2a", 0.1267, 0.9679, 0.8098], ["H", "2a", 0.1631, 0.2723, 0.3131], ["H", "2a", 0.2111, 0.6175, 0.1597], ["H", "2a", 0.4133, 0.0225, 0.1283], ["H", "2a", 0.4477, 0.9327, 0.6758], ["H", "2a", 0.4255, 0.4021, 0.1401], ["H", "2a", 0.4558, 0.6852, 0.6397], ["H", "2a", 0.5116, 0.7899, 0.063], ["C", "2a", 0.1387, 0.7588, 0.9168], ["C", "2a", 0.173, 0.8515, 0.7889], ["C", "2a", 0.2194, 0.7385, 0.1799], ["C", "2a", 0.308, 0.817, 0.0581], ["C", "2a", 0.4451, 0.8562, 0.7641], ["O", "2a", 0.0007, 0.7991, 0.6618], ["O", "2a", 0.0193, 0.2992, 0.8117], ["O", "2a", 0.1903, 0.6052, 0.8985], ["O", "2a", 0.2698, 0.9742, 0.0622], ["O", "2a", 0.305, 0.6893, 0.451], ["O", "2a", 0.3166, 0.1796, 0.6529], ["O", "2a", 0.4522, 0.2145, 0.264], ["O", "2a", 0.4829, 0.9198, 0.378], ["S", "2a", 0.4429, 0.7594, 0.3524]], "relaxed_in": "r²SCAN+rVV10", "starting_structure": "a measured one from the Crystallography Open Database"}, "values": {"electron_mass_mₑ": 1.1, "electron_masses_by_direction_mₑ": {"along b": 0.98, "at 19° from a": 1.1, "at 19° from the normal to the ab plane": 1.5}, "electron_density_of_states_mass_mₑ": 1.1, "effective_density_of_conduction_states_at_300_K_per_cm3": 3.1e+19, "conduction_bottom_at": "Γ", "distance_to_the_next_conduction_band_eV": 0.42, "hole_mass_mₑ": 13, "hole_masses_by_direction_mₑ": {"at 18° from the normal to the ab plane": 7.6, "along b": 14, "at 18° from a": 28}, "hole_density_of_states_mass_mₑ": 11, "effective_density_of_valence_states_at_300_K_per_cm3": 9.1e+20, "valence_top_at": "Γ", "distance_to_the_next_valence_band_eV": 0.0}, "ground_state": {"method": "r²SCAN+rVV10", "program": "dft", "energy_above_hull_meV_per_atom": 177, "magnetic_order": "none"}, "run_times": {"this_property": ["r²SCAN+rVV10 single point with band energies, 6 runs (52 atoms, 24 k-points): from 12 s (bands at 1 k-point) to 80 s (bands at 320 k-points) on 16 vCPUs (AMD EPYC), summing to 5.0 min.", "BoltzTraP2, band interpolation and Boltzmann transport (52 atoms, 6 bands, 411 irreducible k-points): 6 s on 4 vCPUs (AMD EPYC).", "Together these used 81 vCPU-minutes."]}}